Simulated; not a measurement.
{"formula": "SmRhO3", "space_group": "Pnma", "property": "Bader charges", "method": {"name": "r²SCAN, with Bader's analysis of the density", "program": "our DFT code", "known_error": "In our tests on ten compounds of lanthanides with 4f in the core, our DFT code's charge on the lanthanide was 0.03 to 0.08 e higher than VASP's, and no other element's differed by more."}, "notes": ["A Bader charge is not an oxidation state: in a salt it's usually smaller, and in an alloy it also counts how the atoms share the space.", "Our own script averages the atoms' charges, and gives any maximum of the density on a bond between two like atoms of a non-metal or metalloid to those atoms.", "The remaining notes are on the crystal's structure and ground state.", "Sm is calculated as trivalent, with its 4f electrons held in the core, so their moment and levels are left out. Its PAW file is pslibrary's, regenerated with an added f projector that was set by agreement with VASP.", "Sm's empty 4f level may really lie below the conduction band, and narrow the gap."], "caution": "The crystal's structure or ground state is in some doubt; see the notes after the results.", "structure": {"cell": {"a": 5.814, "b": 7.701, "c": 5.298}, "sites": [["Sm", "4c", 0.0806, 0.25, 0.4723], ["Rh", "4a", 0, 0, 0], ["O", "4c", 0.4599, 0.25, 0.6184], ["O", "8d", 0.1938, 0.5557, 0.6813]], "relaxed_in": "r²SCAN", "starting_structure": "a measured one from the Crystallography Open Database"}, "values": {"mean_charges_e": {"Sm": 2.21, "Rh": 1.3, "O": -1.17}, "mean_basin_volumes_Å3": {"Sm": 14.3, "Rh": 11.6, "O": 11.1}}, "ground_state": {"method": "r²SCAN", "program": "our DFT code", "energy_above_hull_meV_per_atom": 0, "magnetic_order_without_4f_moments": "none"}, "notes_on_the_results": {"notes": ["The remaining notes are on the crystal's structure and ground state.", "In our tests on compounds of Rh, Ir, Pd, Pt or Au with oxygen or a halogen, so narrow a gap in r²SCAN was typically 45 to 65% narrower than HSE06's, which may itself be too wide."]}, "run_times": {"this_property": ["Our DFT code, r²SCAN single point with Bader charges (20 atoms, 180 k-points): 39 s on 4 vCPUs (AMD EPYC)."]}}